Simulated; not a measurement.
{"formula": "Ba3CaIr2O9", "space_group": "P-3m1", "property": "electric field gradients and quadrupole couplings", "method": {"name": "r²SCAN", "program": "dft", "known_error": "These runs use the DFT code's usual PAW data, as the ground state did."}, "notes": ["The gradients are for atoms at rest. Vzz is the tensor's principal value of largest size. A coupling is the size of eQVzz/h, for the isotope's tabulated quadrupole moment Q (Stone, IAEA, INDC(NDS)-0833, 2021). A site's number counts its element's sites in the structure's order.", "Spin–orbit coupling is left out, which can move the gradients at and beside Ir. In our tests it moved some heavy elements' by next to nothing, and Bi's in Bi₂Se₃ by over half.", "The gradients are those of the magnetic state, whose order, uneven filling of the orbitals or slight distortion can give a site a gradient or an asymmetry that the structure's symmetry forbids. Where it makes a site's atoms differ, the largest is given. An NQR line leaves out the hyperfine field of that order, which would split it.", "The gradient at Ir depends on how its open d shell is filled, which spin–orbit coupling, left out here, can change. In our tests on four salts of Fe with nearly degenerate d orbitals, the splittings were mostly 1.6 to 3 times too large.", "The remaining notes are on the crystal's structure and ground state.", "Without a U, r²SCAN can turn an insulating oxide or halide with moments into a metal.", "The magnetic orders were compared without spin–orbit coupling, which is strong on Ir, and can change which is lowest.", "r²SCAN can give a metal moments that are too large, or that the real one lacks, and can choose the wrong order."], "caution": "Some of these results are doubtful; see the notes after them.", "structure": {"cell": {"a": 5.826, "c": 7.165}, "sites": [["Ba", "1a", 0, 0, 0], ["Ba", "2d", "1/3", "2/3", 0.3349], ["Ca", "1b", 0, 0, 0.5], ["Ir", "2d", "1/3", "2/3", 0.8416], ["O", "3e", 0.5, 0, 0], ["O", "6i", 0.1787, 0.8213, 0.6861]], "relaxed_in": "r²SCAN", "starting_structure": "a calculated one from the Materials Project"}, "values": {"sites": {"Ba1": {"Vzz_1e21_V_per_m2": -1.21, "asymmetry": 0.0, "isotope": "137Ba", "quadrupole_coupling_size_MHz": 6.89, "highest_NQR_line_MHz": 3.44}, "Ba2": {"Vzz_1e21_V_per_m2": 0.72, "asymmetry": 0.0, "isotope": "137Ba", "quadrupole_coupling_size_MHz": 4.13, "highest_NQR_line_MHz": 2.06}, "Ca": {"Vzz_1e21_V_per_m2": -0.74, "asymmetry": 0.0, "isotope": "43Ca", "quadrupole_coupling_size_MHz": 0.735, "highest_NQR_line_MHz": 0.157}, "Ir": {"Vzz_1e21_V_per_m2": -3.33, "asymmetry": 0.0, "Vzz_axis": "along c", "isotope": "191Ir", "quadrupole_coupling_size_MHz": 65.8, "highest_NQR_line_MHz": 32.9}, "O1": {"Vzz_1e21_V_per_m2": 10.7, "asymmetry": 0.01, "isotope": "17O", "quadrupole_coupling_size_MHz": 6.6, "highest_NQR_line_MHz": 1.98}, "O2": {"Vzz_1e21_V_per_m2": 9.8, "asymmetry": 0.02, "isotope": "17O", "quadrupole_coupling_size_MHz": 6.07, "highest_NQR_line_MHz": 1.82}}}, "ground_state": {"method": "r²SCAN", "program": "dft", "energy_above_hull_meV_per_atom": 2, "magnetic_order": "antiferromagnetic", "kind_of_order_is_decided_in_this_method": false}, "notes_on_the_results": {"notes": ["At Ir, a coarser mesh of k-points changes the gradient by 7%.", "By Löwdin's projections in the DFT code, Ir's d orbitals hold 6.79 electrons, and dxy + dx²−y² − (dxz + dyz)/2 − dz² is −0.03, with z along the axis of Vzz. These counts move charge from anions to cations, so they compare only between sites with like neighbours, and to about 0.03 electron. A positive imbalance makes Vzz more positive, but uneven p orbitals, which aren't counted, often outweigh it.", "The gradient at Ir is less sure than the known error says.", "At Ba1, Ba2, Ca, O1 and O2, a coarser mesh of k-points may change the gradient by up to a quarter, or by 0.04 × 10²¹ V/m² where it is small.", "The remaining notes are on the crystal's structure and ground state.", "The magnetic order is undecided, since the lowest states are too close to rank with confidence.", "The Ir ions lie on a symmetry axis and, by a rough count from the net moment, may have their d level partly filled, and no run started from a Jahn–Teller distortion that alternates from ion to ion. So r²SCAN could have missed a gap that needs such a distortion, or an order of the orbitals or charges.", "Spin–orbit coupling takes the ground state's density of states at the Fermi level from 0.16 to 0.21 per eV per atom.", "By the formula's charges, its Ir has four 5d electrons, and in an octahedron spin–orbit coupling usually leaves such an ion with no moment (J = 0). So the real crystal may well have no moments on Ir, and no order of them. In our tests K₂OsBr₆ and Ba₂YIrO₆ kept their moments even with the coupling, though both are really non-magnetic (Warzanowski et al., doi:10.1103/PhysRevB.108.125120, 2023; and Hammerath et al., arXiv:1707.06027, 2017)."]}, "run_times": {"this_property": ["r²SCAN single point with electric field gradients (30 atoms, 243 k-points, spin-polarised): 31 s on 16 vCPUs (Intel Xeon).", "r²SCAN single point with electric field gradients on a coarser k-mesh as a check (30 atoms, 144 k-points, spin-polarised): 78 s on 4 vCPUs (Intel Xeon).", "r²SCAN single point (30 atoms, 288 k-points, spin-polarised): 77 s on 16 vCPUs (Intel Xeon).", "Together these used 34 vCPU-minutes."]}}